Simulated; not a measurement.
{"formula": "C20H25NO5", "space_group": "P1", "property": "spin–orbit splittings at the band edges", "method": {"name": "r²SCAN with spin–orbit coupling", "program": "dft", "known_error": "In our tests on 11 semiconductors with no atom heavier than tellurium, r²SCAN's split-off energies were typically 5% under the measured ones (in Carrier and Wei, arXiv:cond-mat/0403409), while its gaps are usually too narrow, and its spin splittings have had only one test against measurement (Sakano et al., arXiv:1205.3005)."}, "notes": ["The bands, and so the gap, were made self-consistent with spin–orbit coupling, with no atom moved.", "Coordinates of k are in the reciprocal axes of the conventional cell.", "The remaining notes are on the crystal's structure and ground state.", "In a crystal of molecules, the gap in r²SCAN+rVV10 was typically 35 to 45% narrower than by G₀W₀ in our tests."], "structure": {"cell": {"a": 7.358, "b": 7.659, "c": 8.344, "alpha": 83.65, "beta": 70.01, "gamma": 71.46}, "sites": [["C", "1a", 0, 0, 0], ["C", "1a", 0.0025, 0.6872, 0.995], ["C", "1a", 0.0537, 0.5005, 0.0792], ["C", "1a", 0.205, 0.2848, 0.618], ["C", "1a", 0.2776, 0.4297, 0.0672], ["C", "1a", 0.2883, 0.7509, 0.0297], ["C", "1a", 0.3255, 0.2412, 0.1579], ["C", "1a", 0.3384, 0.5751, 0.1305], ["C", "1a", 0.3865, 0.2527, 0.3184], ["C", "1a", 0.4262, 0.4369, 0.3238], ["C", "1a", 0.4186, 0.7189, 0.8367], ["C", "1a", 0.4271, 0.3895, 0.8921], ["C", "1a", 0.4966, 0.5203, 0.7802], ["C", "1a", 0.5326, 0.2047, 0.8796], ["C", "1a", 0.5505, 0.9344, 0.3525], ["C", "1a", 0.5491, 0.4917, 0.1496], ["C", "1a", 0.6608, 0.4514, 0.6344], ["C", "1a", 0.6916, 0.1336, 0.7313], ["C", "1a", 0.75, 0.2618, 0.6075], ["C", "1a", 0.9439, 0.8791, 0.5696], ["H", "1a", 0.0182, 0.4003, 0.0204], ["H", "1a", 0.0731, 0.9278, 0.5561], ["H", "1a", 0.0539, 0.092, 0.0508], ["H", "1a", 0.0539, 1.0095, 0.8597], ["H", "1a", 0.0723, 0.6736, 0.855], ["H", "1a", 0.0755, 0.249, 0.7088], ["H", "1a", 0.1799, 0.4324, 0.6283], ["H", "1a", 0.1929, 0.1913, 0.2031], ["H", "1a", 0.3435, 0.2081, 0.6466], ["H", "1a", 0.3261, 0.8575, 0.0774], ["H", "1a", 0.3283, 0.8066, 0.7609], ["H", "1a", 0.4754, 0.9117, 0.4876], ["H", "1a", 0.4699, 0.4442, 0.4344], ["H", "1a", 0.4679, 0.904, 0.2777], ["H", "1a", 0.5488, 0.77, 0.8108], ["H", "1a", 0.6135, 0.5982, 0.16], ["H", "1a", 0.6616, 0.384, 0.0618], ["H", "1a", 0.7063, 0.8438, 0.313], ["H", "1a", 0.7263, 0.5449, 0.5423], ["H", "1a", 0.8763, 0.2143, 0.4926], ["H", "1a", 0.8348, 0.0472, 0.0435], ["H", "1a", 0.8393, 0.7444, 0.0189], ["H", "1a", 0.8974, 0.9187, 0.4562], ["H", "1a", 0.9628, 0.51, 0.2148], ["H", "1a", 0.9868, 0.7302, 0.5818], ["O", "1a", 0.2138, 0.2386, 0.4543], ["O", "1a", 0.2477, 0.587, 0.3165], ["O", "1a", 0.4793, 0.1101, 0.0289], ["O", "1a", 0.5643, 0.1175, 0.3242], ["O", "1a", 0.7805, 0.9489, 0.7216], ["N", "1a", 0.0684, 0.8148, 0.0627]], "relaxed_in": "r²SCAN+rVV10", "starting_structure": "a measured one from the Crystallography Open Database"}, "values": {"r²SCAN_gap_without_the_coupling_eV": 3.97, "r²SCAN_gap_with_the_coupling_eV": 3.97, "valence_top_at": "zone-boundary point k = (0.5, 0.5, 0.5)", "conduction_bottom_at": "near k = (0.21, −0.08, 0.5)", "valence_spin_splitting_meV": 0, "valence_spin_splitting_coefficient_α_eV_Å": "under 0.05", "conduction_spin_splitting_meV": 0}, "ground_state": {"method": "r²SCAN+rVV10", "program": "dft", "energy_above_hull_meV_per_atom": 233, "magnetic_order": "none"}, "notes_on_the_results": {"notes": ["Without the coupling, neither edge is a threefold level that lies clear of the other bands, so no split-off energy is given.", "Spins at the valence edge: the band's two branches lie within 1 meV of each other. Near the zone-boundary point k = (0.5, 0.5, 0.5) they have no splitting that is linear in k, or one with a coefficient under 0.05 eV Å.", "Spins at the conduction edge: the band's two branches lie within 1 meV of each other. The edge is a valley away from the k-points at which time reversal makes them meet, so it has no linear coefficient."]}, "run_times": {"this_property": ["r²SCAN single point, 2 runs (51 atoms): 9 s (3×3×3 k-mesh) and 25 s (100 k-points) on 16 vCPUs (AMD EPYC).", "r²SCAN single point with band energies, 3 runs (51 atoms, 3×3×3 k-mesh): from 14 s (bands at 15 k-points) to 32 s (bands at 120 k-points) on 16 vCPUs (AMD EPYC), summing to 68 s.", "r²SCAN+SOC single point with band energies (51 atoms, 3×3×3 k-mesh, with a search for the band edges over many further k-points): 81 s on 16 vCPUs (AMD EPYC).", "Together these used 49 vCPU-minutes."]}}